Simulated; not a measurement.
{"formula": "Sc3SbTe2", "space_group": "Immm", "property": "relaxed structure and formation energy", "method": {"name": "r²SCAN+rVV10", "program": "dft", "known_error": "On compounds with a large volume per atom in our tests, it missed measured formation enthalpies by 0.06 eV per atom and volumes by 1.7% on average. Its competing phases and elements may have used any of our builds. Put on one zero, their energies agreed within 0.13 meV per atom in nine of ten, but about one magnetic run in fifty ended in another state."}, "notes": ["A learned potential took the relaxation's first steps, and DFT finished it. No distortion of lower symmetry was looked for, except any that an order of spins or orbitals brings, so the crystal may be unstable against one.", "The values with spin–orbit coupling rest on a further run, with no atom moved. All the others leave it out.", "The hull is built from a list of measured and predicted phases of these elements, in the same method. Most of those were relaxed by a learned potential and then loosely by DFT, which in a few left the potential's cell as it was.", "In our tests the cohesive energies of 22 transition metals missed by 0.4 eV per atom on average, and a compound carries its elements' errors in proportion.", "The states at the Fermi level are averaged over about 0.1 eV.", "A label such as Sc1 counts that element's sites, in the structure's order.", "The formation energy is relative to hcp Sc (ferromagnetic in r²SCAN+rVV10, unlike the real metal; the moments lower that metal by about 40 meV per Sc atom), rhombohedral Sb and trigonal Te.", "Our list of phases has no other structure of this formula, so none was compared."], "structure": {"cell": {"a": 4.147, "b": 5.846, "c": 12.47}, "sites": [["Sc", "2a", 0, 0, 0], ["Sc", "4i", 0, 0, 0.3416], ["Sb", "2d", 0.5, 0, 0.5], ["Te", "4j", 0.5, 0, 0.1692]], "relaxed_in": "r²SCAN+rVV10", "before_relaxation": {"source": "a calculated one from the Alexandria database", "space_group": "Immm", "cell": {"a": 4.161, "b": 5.879, "c": 12.551}, "sites": [["Sc", "2a", 0, 0, 0], ["Sc", "4i", 0, 0, 0.3411], ["Sb", "2d", 0.5, 0, 0.5], ["Te", "4j", 0.5, 0, 0.1691]]}}, "values": {"formation_energy_eV_per_atom": -1.269, "energy_above_hull_meV_per_atom": 42, "cohesive_energy_eV_per_atom": 4.68, "band_gap_eV": 0.0, "states_at_fermi_level_per_eV_per_atom": 0.62, "unenhanced_sommerfeld_coefficient_mJ_per_K2_per_mol_of_atoms": 1.47, "density_g_per_cm3": 5.62, "volume_Å3_per_atom": 25.19, "magnetic_order": "none", "formation_energy_with_spin_orbit_eV_per_atom": -1.263, "band_gap_with_spin_orbit_eV": 0.0, "states_at_fermi_level_with_spin_orbit_per_eV_per_atom": 0.62, "dimensions_of_bonding": 3, "is_polar": false, "nearest_neighbours_Å": {"Sc–Sb": 2.86, "Sc–Te": 2.93}, "neighbours": {"Sc1": "2 Sb at 2.92 Å and 4 Te at 2.96 Å", "Sc2": "2 Sb at 2.86 Å and 4 Te (2 at 2.93 and 2 at 2.99 Å)", "Sb": "6 Sc (4 at 2.86 and 2 at 2.92 Å) [octahedron]", "Te": "6 Sc (2 at 2.93, 2 at 2.96 and 2 at 2.99 Å) [TeSc₆ octahedron]"}, "shortest_distances_of_other_pairs_Å": {"Sc–Sc": 3.95}, "lowest_mixture_of_other_formulas": [{"formula": "Sc2SbTe", "space_group": "P6_3/mmc", "share_of_atoms": 0.667, "formation_energy_eV_per_atom": -1.286, "structure_is_by_analogy": true}, {"formula": "ScTe", "space_group": "P6_3/mmc", "share_of_atoms": 0.333, "formation_energy_eV_per_atom": -1.363, "structure_is_from": "the Materials Project"}], "energy_above_that_mixture_meV_per_atom": 42}, "notes_on_the_results": {"notes": ["Through its 4 Te, Sc1 shares edges with 4 Sc, and corners with 12 Sc (Sc–Te–Sc 88 to 179°). Through its 4 Te, Sc2 shares edges with 5 Sc, and corners with 10 Sc (Sc–Te–Sc 88 to 179°). That count leaves out Sb.", "The relaxed crystal is itself among the listed phases, one from Alexandria.", "No lower state came from starting with parallel or opposed spins. The first, coarse run had moments, which died in the relaxation."]}, "run_times": {"relaxation_and_ground_state": ["The learned potential PET-MAD, first guess at the structure, which DFT may not use (6 atoms): 8 s on 4 vCPUs (AMD EPYC).", "r²SCAN+rVV10 single point, 9 runs (6 atoms): from 7 s (240 k-points, light settings) to 15 s (192 k-points, spin-polarised, light settings) on 4 vCPUs, summing to 1.7 min.", "r²SCAN+rVV10 single point, 3 runs (12 atoms, spin-polarised, light settings): from 7 s (120 k-points) to 8 s (96 k-points) on 16 vCPUs, summing to 23 s.", "r²SCAN+rVV10 relaxation, 2 runs (6 atoms, 243 k-points, spin-polarised, 6 steps): 8 to 14 s each on 16 vCPUs (AMD EPYC).", "r²SCAN+rVV10 single point with band energies (6 atoms, 320 k-points, bands at 249 k-points): 7 s on 16 vCPUs (AMD EPYC).", "r²SCAN+rVV10 single point with density of states (6 atoms, 135 k-points, 1,080-point k-mesh for the density of states): 5 s on 16 vCPUs (AMD EPYC).", "r²SCAN+rVV10+SOC single point with density of states (6 atoms, 135 k-points, 1,080-point k-mesh for the density of states): 16 s on 16 vCPUs (AMD EPYC).", "Together these used 27 vCPU-minutes."]}}